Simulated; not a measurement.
{"formula": "CsAgLaBr5", "space_group": "C2/c", "property": "relaxed structure and formation energy", "method": {"name": "r²SCAN+rVV10", "program": "dft"}, "notes": ["A learned potential took the relaxation's first steps, and DFT finished it. No distortion of lower symmetry was looked for, except any that an order of spins or orbitals brings, so the crystal may be unstable against one.", "The hull is built from a list of measured and predicted phases of these elements, in the same method. Most of those were relaxed by a learned potential and then loosely by DFT, which in a few left the potential's cell as it was.", "In our tests the cohesive energies of 22 transition metals missed by 0.4 eV per atom on average, and a compound carries its elements' errors in proportion.", "A label such as Br1 counts that element's sites, in the structure's order.", "The formation energy is relative to bcc Cs, fcc Ag, double hcp La and solid Br₂.", "Our list of phases has no other structure of this formula, so none was compared.", "r²SCAN+rVV10 puts Cu's and Ag's filled d levels too high, so such a compound's gap is typically 1 to 2 eV too narrow, and can close."], "values": {"formation_energy_eV_per_atom": -1.708, "energy_above_hull_meV_per_atom": 86, "cohesive_energy_eV_per_atom": 3.66, "band_gap_eV": 3.53, "gap_is_direct": true, "least_direct_gap_eV": 3.53, "density_g_per_cm3": 4.22, "volume_Å3_per_atom": 38.32, "magnetic_order": "none", "dimensions_of_bonding": 3, "is_polar": false, "nearest_neighbours_Å": {"Ag–Br": 2.69, "La–Br": 2.92, "Cs–Br": 3.52}, "neighbours": {"Cs": "9 Br (5 at 3.52 to 3.61 and 4 at 4.11 to 4.15 Å) and 1 Ag at 4.05 Å", "Ag": "4 Br (2 at 2.69 and 2 at 2.72 Å) [AgBr₄ tetrahedron, angles 94 to 121°]", "La": "6 Br (2 at 2.92, 2 at 2.93 and 2 at 2.95 Å) [LaBr₆ octahedron, angles 83 to 97°]", "Br1": "2 La at 2.93 Å (133° apart) and 1 Cs at 3.54 Å", "Br2": "1 Ag at 2.69 Å, 1 La at 2.92 Å and 2 Cs at 3.52 and 4.15 Å", "Br3": "1 Ag at 2.72 Å, 1 La at 2.95 Å and 2 Cs at 3.61 and 4.11 Å"}, "lowest_mixture_of_other_formulas": [{"formula": "Cs2LaBr5", "space_group": "Pnma", "share_of_atoms": 0.5, "formation_energy_eV_per_atom": -2.219, "structure_is_from": "the Materials Project"}, {"formula": "AgBr", "space_group": "Fm-3m", "share_of_atoms": 0.25, "formation_energy_eV_per_atom": -0.436, "structure_is_from": "the Materials Project"}, {"formula": "LaBr3", "space_group": "P6_3/m", "share_of_atoms": 0.25, "formation_energy_eV_per_atom": -2.301, "structure_is_from": "the Materials Project"}], "energy_above_that_mixture_meV_per_atom": 86}, "structure": {"cell": {"a": 9.297, "b": 12.946, "c": 10.72, "beta": 108.12}, "sites": [["Cs", "4e", 0, 0.3637, 0.25], ["Ag", "4e", 0, 0.6765, 0.25], ["La", "4a", 0, 0, 0], ["Br", "4e", 0, 0.0905, 0.25], ["Br", "8f", 0.1171, 0.2031, 0.6019], ["Br", "8f", 0.1882, 0.4262, 0.958]], "relaxed_in": "r²SCAN+rVV10", "before_relaxation": {"source": "a calculated one from the Alexandria database", "space_group": "C2/c", "cell": {"a": 9.732, "b": 13.47, "c": 11.169, "beta": 111.49}, "sites": [["Cs", "4e", 0, 0.3459, 0.25], ["Ag", "4e", 0, 0.6875, 0.25], ["La", "4a", 0, 0, 0], ["Br", "4e", 0, 0.0743, 0.25], ["Br", "8f", 0.1023, 0.2011, 0.597], ["Br", "8f", 0.1914, 0.4365, 0.932]]}}, "notes_on_the_results": {"notes": ["Through its 4 Br, Ag shares corners with 4 La. Through its 6 Br, La shares corners with 4 Ag and 2 La (La–Br–La 133°). That count leaves out Cs.", "No moments survive from a start with parallel spins.", "The band gap is direct, at Γ."], "on_the_method": {"known_error": "On compounds with a large volume per atom in our tests, it missed measured formation enthalpies by 0.06 eV per atom and volumes by 1.7% on average. Its competing phases and elements may have used any of our builds. Put on one zero, their energies agreed within 0.13 meV per atom in nine of ten, but about one magnetic run in fifty ended in another state."}}, "run_times": {"relaxation_and_ground_state": ["The learned potential PET-MAD, first guess at the structure, which DFT may not use (16 atoms): 11 s on 4 vCPUs (Intel Xeon).", "r²SCAN+rVV10 single point (16 atoms, 18 k-points, spin-polarised): 14 s on 16 vCPUs (Intel Xeon).", "r²SCAN+rVV10 relaxation, 2 runs (16 atoms): 15 s (63 k-points, 2 steps) and 21 s (18 k-points, 8 steps) on 16 vCPUs (Intel Xeon).", "r²SCAN+rVV10 single point with band energies (16 atoms, 18 k-points, bands at 52 k-points): 26 s on 16 vCPUs (Intel Xeon).", "r²SCAN+rVV10 single point with band energies (16 atoms, 18 k-points, bands at 5 k-points): 25 s on 4 vCPUs (Intel Xeon).", "Together these used 23 vCPU-minutes."]}}